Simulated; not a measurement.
{"material": "amorphous SiO₂/largely crystalline HfO₂ with an oxide layer of 50% Mg and 50% W", "family": "dipole layers between amorphous silica and largely crystalline hafnia", "design": {"dopant": "Mg", "codopant": "W", "share": 50}, "added_cations_1e14_per_cm2": {"Mg": 3.63, "W": 3.63}, "method": "Learned potentials made this structure. NEP89 quenched the two films, and PET-MAD relaxed them, and then, with every mass set to 25 u, melted the middle of the stack at 5000 K, held it at 3200 K for 4.5 ps, cooled it to 1400 K in 9 ps and then to 100 K, and relaxed it. r²SCAN at 500 eV (PAW, Γ point, dipole correction) then relaxed it for up to 12 steps, towards 0.12 eV/Å. Atoms tagged 0 stayed where the potentials put them, and those tagged 2 moved as one body. The undoped stacks' and crystalline oxides' values were calculated beforehand in the DFT code, with the same PAW files. A threshold shift is the vacuum step of a blank, which is the same stack with a layer of HfO₂, less this stack's.", "check_against_measurements": "This method missed its check: for six elements, differences between mean shifts were 0.32 V off, where 0.25 was allowed and predicting no change gives 0.44. That supports a large change's direction, and not its size. The other quantities are unchecked. No measured shift was compared for W.", "limits": "There is no silicon channel, gate metal or fixed charge, and the layer was put at the interface by hand. The potentials have no explicit long-range electrostatics. PET-MAD's energies favour large dipoles more than r²SCAN's do, so it probably exaggerates differences between layers. The slab's free faces can set its gap. The melt's height is fixed by an assumed volume for each oxide, which the added thickness mostly repeats.", "note": "This is one small glass. Its step scatters from glass to glass by 0.6 to 1.2 V, depending on the layer, so only the mean of many is a prediction. A state's shares are as the DFT code divides it among the atoms, and another division would give other shares.", "zero_of_the_shifts": "The blank only adds HfO₂ to HfO₂, which should shift nothing, yet its vacuum step lies 0.26 ± 0.05 V from that of the stack with no layer, for an unknown cause. So the zero of these shifts is unsure by about that much, and those from the blank were mostly more negative than the measured ones. This layer's mean shift is negative from the blank and positive from the stack with no layer, so the calculation doesn't show which way it moves a threshold.", "threshold_shift_of_all_cells_V": {"mean": -0.218, "standard_error": 0.084, "cells": 128, "mean_from_the_stack_with_no_layer": 0.047}, "r2SCAN": {"vacuum_step_hafnia_less_silica_eV": -1.675, "slab_gap_eV": 3.367, "highest_filled_state_shares": {"O": 0.95, "Si": 0.03, "Hf": 0.0, "W": 0.0, "Mg": 0.02}, "lowest_empty_state_shares": {"O": 0.38, "Si": 0.01, "Hf": 0.05, "W": 0.54, "Mg": 0.01}, "threshold_shift_V": 0.252, "largest_force_left_eV_per_angstrom": 0.078, "dopants": {"Mg": {"effective_coordination_number": 3.84, "oxygen_bond_angstrom": 1.988, "share_of_its_oxygens_on_Si": 0.58, "share_of_its_oxygens_on_Hf": 0.0}, "W": {"effective_coordination_number": 4.31, "oxygen_bond_angstrom": 1.81, "share_of_its_oxygens_on_Si": 0.28, "share_of_its_oxygens_on_Hf": 0.33}}, "Si_O_Si_bridges": 43, "oxygens_on_one_Si": 10, "O_O_bonds": 0}, "structure_from_the_learned_potentials": {"cell_angstrom": [10.5, 10.5, 30.0], "elements": "O O Si O O O O O O Si Si O Si Si Si O O O Si O O O Si O O O Si Si O O Si O O O Si O Si O O Si O O O O O Si O Si O Si Si O O Si Si Si O O O O O Si O O O O Si Si O O O O Hf Hf O Hf O O Hf O Hf O O Hf Hf O Hf O Hf O O O O O O Hf O O O O O Hf O Hf O O Hf Hf O O Hf O O O O O O O O O Hf O O O O Hf O O Hf Hf Hf O O Hf O Hf Hf O O O O O Hf O O O W O O O O W Mg O O O Mg Mg O O O W Mg O O O W O", "tags": "100001000111110101000100000111101001000111011101100111001001000100101010111212121111222121222211111122111121212122212122121122121111222222221122111111111111111111111111", "positions_angstrom": [[3.222, 1.973, 10.895], [2.27, 1.735, 8.658], [4.449, 5.534, 6.46], [8.019, 7.15, 5.468], [8.524, 3.012, 6.692], [10.48, 5.334, 10.725], [5.318, 6.712, 5.72], [0.569, 9.319, 8.908], [6.514, 10.289, 7.958], [2.55, 0.731, 9.942], [0.311, 8.877, 14.027], [5.814, 8.662, 10.01], [2.18, 3.161, 11.362], [2.555, 7.785, 12.073], [6.81, 8.898, 8.776], [8.881, 2.985, 13.759], [5.598, 1.404, 6.095], [8.333, 9.051, 9.418], [6.651, 0.181, 6.36], [6.735, 7.722, 7.666], [9.37, 0.597, 8.111], [6.531, 2.866, 12.435], [8.494, 4.187, 7.805], [1.124, 5.967, 8.583], [9.398, 8.479, 7.159], [2.342, 7.92, 7.437], [1.857, 1.486, 7.07], [9.925, 3.842, 10.405], [5.839, 0.011, 11.997], [2.175, 3.339, 12.958], [8.216, 2.621, 12.392], [7.057, 4.287, 8.505], [6.798, 5.596, 12.316], [2.818, 5.676, 6.366], [5.484, 4.293, 8.85], [4.588, 4.4, 12.908], [4.62, 2.615, 6.593], [8.17, 0.663, 5.923], [8.886, 5.684, 7.389], [5.455, 9.037, 11.545], [10.15, 7.56, 14.662], [6.583, 8.225, 12.495], [1.88, 10.378, 6.838], [5.382, 4.34, 10.443], [0.564, 2.775, 10.979], [1.429, 5.798, 10.153], [4.791, 5.529, 8.056], [3.934, 5.641, 13.731], [3.938, 8.592, 11.845], [1.972, 9.331, 8.072], [1.638, 6.504, 7.117], [8.55, 3.681, 11.202], [5.156, 6.625, 14.119], [6.576, 6.826, 13.357], [9.27, 1.555, 6.788], [6.573, 7.714, 6.046], [1.925, 7.242, 10.681], [0.367, 1.914, 6.511], [4.869, 4.063, 5.86], [8.55, 1.15, 11.828], [4.868, 2.918, 8.194], [9.285, 6.987, 6.506], [3.149, 9.836, 9.064], [7.727, 6.956, 14.421], [9.59, 3.572, 8.833], [6.321, 9.27, 5.573], [5.883, 4.308, 11.96], [9.541, 9.507, 8.415], [9.769, 9.838, 13.266], [3.066, 2.214, 6.273], [2.435, 4.56, 10.53], [0.346, 6.641, 6.115], [8.475, 4.174, 20.432], [10.132, 1.575, 19.058], [8.339, 0.359, 18.818], [3.136, 0.714, 22.995], [3.039, 0.465, 17.139], [8.386, 9.805, 22.516], [4.825, 9.954, 20.423], [6.635, 7.4, 24.53], [6.896, 6.878, 19.061], [4.904, 6.144, 18.926], [6.637, 3.238, 20.654], [6.66, 1.871, 19.087], [10.136, 5.961, 23.006], [3.132, 4.587, 24.48], [8.389, 3.297, 24.103], [6.684, 5.786, 20.826], [4.887, 8.548, 24.1], [8.728, 7.924, 19.719], [1.387, 7.077, 22.714], [4.884, 1.832, 22.709], [4.886, 7.08, 22.712], [3.134, 9.838, 24.463], [1.106, 7.846, 19.87], [8.213, 9.701, 20.382], [8.447, 2.847, 18.829], [7.151, 0.672, 14.367], [3.148, 4.941, 14.944], [1.446, 5.475, 18.815], [10.134, 7.4, 24.529], [3.136, 5.96, 23.006], [10.207, 2.988, 20.618], [1.439, 4.113, 20.36], [3.046, 0.486, 20.898], [10.09, 0.252, 20.822], [6.635, 5.964, 23.003], [3.402, 2.188, 18.408], [10.14, 2.147, 24.523], [1.374, 2.668, 18.74], [8.386, 8.551, 24.101], [1.103, 2.62, 15.258], [8.391, 4.556, 22.523], [1.39, 1.831, 22.704], [1.381, 9.803, 22.516], [3.869, 1.79, 14.307], [6.638, 9.843, 24.472], [0.903, 0.023, 18.677], [4.891, 9.804, 22.517], [10.141, 4.589, 24.48], [1.508, 9.743, 20.341], [3.136, 2.144, 24.53], [6.657, 0.55, 20.861], [8.268, 9.371, 16.218], [4.881, 4.553, 22.524], [4.885, 3.296, 24.104], [9.292, 1.596, 16.427], [6.636, 4.59, 24.474], [4.97, 4.481, 20.312], [2.958, 6.887, 19.138], [10.197, 6.646, 19.116], [7.42, 6.966, 17.068], [8.384, 7.08, 22.712], [10.138, 0.712, 22.996], [6.636, 2.15, 24.526], [1.386, 8.547, 24.101], [6.636, 0.714, 22.998], [3.138, 7.397, 24.532], [10.135, 9.841, 24.471], [8.387, 1.831, 22.71], [3.42, 8.634, 19.988], [3.134, 5.731, 20.853], [1.389, 3.296, 24.102], [1.386, 4.552, 22.521], [1.473, 0.165, 10.948], [10.088, 7.322, 17.228], [7.867, 0.558, 16.043], [3.858, 9.259, 15.127], [2.741, 7.989, 17.349], [8.456, 5.493, 18.921], [1.069, 9.637, 15.308], [8.883, 6.827, 15.945], [5.467, 1.338, 13.328], [3.292, 3.254, 20.266], [9.246, 5.113, 15.899], [6.342, 8.685, 19.833], [10.445, 0.674, 11.879], [7.812, 10.08, 12.789], [3.338, 3.039, 16.605], [4.84, 0.789, 18.987], [6.55, 1.219, 17.035], [2.633, 9.465, 16.296], [9.754, 3.245, 15.378], [1.504, 8.576, 12.977], [2.868, 6.419, 12.859], [10.184, 5.545, 20.878], [2.755, 3.074, 14.867], [5.187, 3.292, 18.606]]}, "structure_after_r2SCAN": {"cell_angstrom": [10.5, 10.5, 30.0], "elements": "O O Si O O O O O O Si Si O Si Si Si O O O Si O O O Si O O O Si Si O O Si O O O Si O Si O O Si O O O O O Si O Si O Si Si O O Si Si Si O O O O O Si O O O O Si Si O O O O Hf Hf O Hf O O Hf O Hf O O Hf Hf O Hf O Hf O O O O O O Hf O O O O O Hf O Hf O O Hf Hf O O Hf O O O O O O O O O Hf O O O O Hf O O Hf Hf Hf O O Hf O Hf Hf O O O O O Hf O O O W O O O O W Mg O O O Mg Mg O O O W Mg O O O W O", "tags": "100001000111110101000100000111101001000111011101100111001001000100101010111212121111222121222211111122111121212122212122121122121111222222221122111111111111111111111111", "positions_angstrom": [[3.201, 1.948, 10.908], [2.27, 1.735, 8.658], [4.449, 5.534, 6.46], [8.019, 7.15, 5.468], [8.524, 3.012, 6.692], [10.424, 5.296, 10.722], [5.318, 6.712, 5.72], [0.569, 9.319, 8.908], [6.514, 10.289, 7.958], [2.528, 0.722, 9.942], [0.266, 8.759, 14.032], [5.787, 8.57, 9.967], [2.14, 3.118, 11.392], [2.509, 7.677, 12.137], [6.81, 8.898, 8.776], [8.896, 2.732, 13.648], [5.598, 1.404, 6.095], [8.328, 9.052, 9.42], [6.651, 0.181, 6.36], [6.735, 7.722, 7.666], [9.37, 0.597, 8.111], [6.486, 2.742, 12.402], [8.494, 4.187, 7.805], [1.124, 5.967, 8.583], [9.398, 8.479, 7.159], [2.342, 7.92, 7.437], [1.857, 1.486, 7.07], [9.891, 3.796, 10.411], [5.775, -0.118, 11.917], [2.14, 3.278, 12.989], [8.162, 2.461, 12.294], [7.057, 4.287, 8.505], [6.798, 5.461, 12.333], [2.818, 5.676, 6.366], [5.484, 4.293, 8.85], [4.537, 4.31, 12.861], [4.62, 2.615, 6.593], [8.17, 0.663, 5.923], [8.886, 5.684, 7.389], [5.404, 8.899, 11.503], [10.153, 7.37, 14.562], [6.543, 8.09, 12.443], [1.88, 10.378, 6.838], [5.36, 4.304, 10.437], [0.527, 2.741, 10.999], [1.381, 5.75, 10.158], [4.791, 5.529, 8.056], [3.893, 5.512, 13.752], [3.916, 8.413, 11.843], [1.972, 9.331, 8.072], [1.638, 6.504, 7.117], [8.498, 3.576, 11.161], [5.126, 6.499, 14.095], [6.544, 6.711, 13.34], [9.27, 1.555, 6.788], [6.573, 7.714, 6.046], [1.87, 7.164, 10.746], [0.367, 1.914, 6.511], [4.869, 4.063, 5.86], [8.494, 0.999, 11.7], [4.868, 2.918, 8.194], [9.285, 6.987, 6.506], [3.149, 9.836, 9.064], [7.689, 6.859, 14.404], [9.59, 3.572, 8.833], [6.321, 9.27, 5.573], [5.856, 4.206, 11.95], [9.541, 9.507, 8.415], [9.722, 9.754, 13.307], [3.066, 2.214, 6.273], [2.385, 4.517, 10.552], [0.346, 6.641, 6.115], [8.569, 3.711, 20.364], [10.242, 1.089, 19.084], [8.466, -0.115, 18.793], [3.236, 0.184, 22.941], [3.137, 0.098, 17.094], [8.486, 9.275, 22.462], [4.918, 9.476, 20.363], [6.735, 6.87, 24.475], [6.981, 6.418, 19.003], [4.997, 5.674, 18.883], [6.739, 2.745, 20.598], [6.768, 1.385, 19.046], [10.236, 5.431, 22.952], [3.232, 4.057, 24.426], [8.489, 2.767, 24.048], [6.8, 5.28, 20.771], [4.987, 8.018, 24.046], [8.821, 7.416, 19.701], [1.487, 6.547, 22.66], [4.984, 1.302, 22.655], [4.986, 6.55, 22.657], [3.234, 9.308, 24.409], [1.198, 7.334, 19.83], [8.307, 9.201, 20.327], [8.572, 2.365, 18.786], [7.06, 0.417, 14.266], [3.215, 4.748, 14.998], [1.526, 4.999, 18.726], [10.234, 6.87, 24.475], [3.236, 5.43, 22.952], [10.302, 2.503, 20.61], [1.531, 3.646, 20.298], [3.143, -0.021, 20.856], [10.208, -0.259, 20.782], [6.735, 5.434, 22.949], [3.508, 1.765, 18.344], [10.24, 1.617, 24.468], [1.468, 2.192, 18.728], [8.486, 8.021, 24.047], [1.09, 2.467, 15.259], [8.491, 4.026, 22.469], [1.49, 1.301, 22.65], [1.481, 9.273, 22.462], [3.799, 1.604, 14.238], [6.738, 9.313, 24.418], [1.027, -0.466, 18.63], [4.991, 9.274, 22.463], [10.241, 4.059, 24.426], [1.617, 9.223, 20.291], [3.236, 1.614, 24.475], [6.755, 0.052, 20.811], [8.386, 9.024, 16.025], [4.982, 4.023, 22.469], [4.985, 2.766, 24.05], [9.258, 1.297, 16.188], [6.736, 4.06, 24.42], [5.074, 4.003, 20.247], [3.042, 6.409, 19.065], [10.282, 6.174, 19.011], [7.476, 6.71, 17.059], [8.484, 6.55, 22.658], [10.238, 0.182, 22.942], [6.736, 1.62, 24.471], [1.486, 8.017, 24.046], [6.736, 0.184, 22.943], [3.238, 6.867, 24.478], [10.235, 9.311, 24.417], [8.487, 1.301, 22.655], [3.523, 8.137, 19.94], [3.211, 5.241, 20.787], [1.489, 2.766, 24.048], [1.486, 4.022, 22.467], [1.45, 0.152, 10.949], [10.154, 7.01, 17.179], [7.892, 0.201, 15.876], [3.692, 8.844, 15.069], [2.727, 7.614, 17.348], [8.543, 5.017, 18.822], [0.983, 9.408, 15.395], [8.907, 6.654, 15.872], [5.4, 1.191, 13.248], [3.397, 2.784, 20.209], [9.214, 4.931, 15.729], [6.444, 8.218, 19.772], [10.419, 0.612, 11.913], [7.776, 9.925, 12.654], [3.36, 2.753, 16.606], [4.933, 0.342, 18.958], [6.641, 0.746, 17.009], [2.567, 9.109, 16.318], [9.718, 3.036, 15.283], [1.484, 8.566, 12.98], [2.761, 6.334, 12.995], [10.278, 5.056, 20.795], [2.749, 2.9, 14.878], [5.309, 2.835, 18.543]]}, "run_times": ["melt and quench of 2 cells with the learned potential PET-MAD, 64 runs (168 atoms): 2,163 to 6,279 s each on 4 vCPUs (AMD EPYC, Intel Xeon).", "r²SCAN relaxation, 128 runs (168 atoms): 108 to 1,215 s each on 16 vCPUs (AMD EPYC, Intel Xeon).", "HSE06 single point, 4 runs (168 atoms): 489 to 774 s each on 16 vCPUs (AMD EPYC)."]}